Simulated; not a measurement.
{"formula": "La4Ni3O10", "space_group": "I4/mmm", "property": "magnetic moments under pressure", "method": {"name": "r²SCAN+U (U = 2.4 eV on Ni), from cells of slightly less and more volume with the shape and atoms relaxed, at 0 K", "program": "dft", "known_error": "In our tests of r²SCAN on three strongly magnetic metals, the net moment's fall with pressure was within 12% of the measured one in two of them, but three times too small in YFe₂, and in 29 crystals whose d ln m/d ln V was 1 or more, another meta-GGA found no magnetic order in half, and typically differed by a factor of two in the rest."}, "notes": ["The remaining notes are on the crystal's structure and ground state.", "A measured crystal that otherwise matches it is reported with a distortion to a lower symmetry, which the calculated one lacks.", "A real form can lie above another if it is made at high pressure or temperature. DFT can also misrank two forms, as r²SCAN puts rutile above anatase, and hcp Co above bcc.", "r²SCAN+U can choose the wrong magnetic order, or give one to a crystal that really has none."], "caution": "The crystal's structure or ground state is in some doubt; see the notes after the results.", "structure": {"cell": {"a": 3.845, "c": 27.942}, "sites": [["La", "4e", 0, 0, 0.3017], ["La", "4e", 0, 0, 0.433], ["Ni", "2a", 0, 0, 0], ["Ni", "4e", 0, 0, 0.1397], ["O", "4c", 0, 0.5, 0], ["O", "4e", 0, 0, 0.0682], ["O", "4e", 0, 0, 0.2165], ["O", "8g", 0, 0.5, 0.1392]], "relaxed_in": "r²SCAN+U (U = 2.4 eV on Ni)", "starting_structure": "a calculated one from the Materials Project"}, "values": {"log_moment_slope_with_log_volume": 0.68, "hydrostatic_bulk_modulus_GPa": 177}, "measured": ["Measured on La4Ni3O10 (monoclinic trilayer Ruddlesden-Popper, P21/c): bulk modulus 188 GPa (powder, 300 K, high-pressure synchrotron XRD)."], "ground_state": {"method": "r²SCAN+U", "program": "dft", "energy_above_hull_meV_per_atom": 12, "magnetic_order": "ferromagnetic", "kind_of_order_is_decided_in_this_method": false}, "notes_on_the_results": {"notes": ["With 2% less and more volume (steps of 0.02 in ln V), and the shape and atoms relaxed, in the same magnetic order, the pressure changes by +3.71 and −3.39 GPa, which is a bulk modulus of 177 GPa. Each 1% of volume changes a by 0.34% and c by 0.33%.", "The integral of the spin density's size, which is 0.28 μB per atom, changes by −1.34% when squeezed and by +1.40% when stretched, so d ln m/d ln V is 0.68. The net moment doesn't change.", "The remaining notes are on the crystal's structure and ground state.", "The crystal lies 12 meV per atom above another structure of this formula, a measured one (COD 1521522) in space group Cmce.", "The magnetic order is undecided, since the lowest states are too close to rank with confidence.", "The Ni ions lie on a symmetry axis and, by a rough count from the net moment, may have their d level partly filled, and no run started from a Jahn–Teller distortion that alternates from ion to ion. So r²SCAN+U could have missed a gap that needs such a distortion, or an order of the orbitals or charges.", "The crystal comes out as a metal with its U, which suits insulators: a U favours moments, and an order of charges or orbitals that would open a gap can be missed."]}, "run_times": {"this_property": ["r²SCAN+U relaxation in a fixed cell, 5 runs (17 atoms, 484 k-points, spin-polarised): from 2.3 min to 4.4 min (both of those: 7 steps) on 16 vCPUs, summing to 17 min."]}}